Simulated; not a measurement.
{"formula": "Sr2VO4", "space_group": "Pna2_1", "property": "surface energy and band edges", "of": {"face": "(2 0 1)", "terminations": ["O (out of 3 O), with O at 0.16 Å, O at 0.34 Å and V at 0.89 Å beneath it as cut", "O, with 2 O (out of 3 O) at 0.40 Å and V at 0.91 Å beneath it as cut"]}, "method": {"name": "r²SCAN+U (U = 1 eV on V) on a slab", "program": "dft"}, "notes": ["The cut isn't flat, but goes round some atoms.", "The cut breaks 22.4 Sr–O (2.50 to 2.86 Å) and 2.8 V–O (2.37 Å) bonds per nm², for the two new faces together.", "The slab's two sides differ, so its energy and stress are their means, and any pair of numbers is in the order of the terminations.", "With a U, the d or f electrons at a face may have several states, and no other was sought.", "The slab is bare and stoichiometric. A learned potential (PET-OMat) chose its cut.", "The remaining notes are on the crystal's structure and ground state.", "A crystal with this formula and space group has been made, but this one began from another, predicted structure, and needn't have the same arrangement of atoms.", "r²SCAN+U can choose the wrong magnetic order, or give one to a crystal that really has none.", "A U can give moments to a compound with one d electron that really has none, as it does the metal SrVO₃, and VO₂, whose ions really pair."], "caution": "Some of these results are doubtful; see the notes after them.", "structure": {"cell": {"a": 14.03, "b": 5.805, "c": 10.136}, "sites": [["Sr", "4a", 0.0494, 0.2311, 0], ["Sr", "4a", 0.1205, 0.1903, 0.357], ["Sr", "4a", 0.1302, 0.7291, 0.778], ["Sr", "4a", 0.205, 0.6918, 0.1333], ["V", "4a", 0.0283, 0.2755, 0.6471], ["V", "4a", 0.2227, 0.6973, 0.4886], ["O", "4a", 0.012, 0.0647, 0.7693], ["O", "4a", 0.0274, 0.4694, 0.2173], ["O", "4a", 0.046, 0.7836, 0.0046], ["O", "4a", 0.1222, 0.8639, 0.5362], ["O", "4a", 0.1385, 0.3852, 0.5846], ["O", "4a", 0.1992, 0.1398, 0.1315], ["O", "4a", 0.209, 0.4501, 0.9251], ["O", "4a", 0.2426, 0.5073, 0.3536]], "relaxed_in": "r²SCAN+U (U = 1 eV on V)", "starting_structure": "a calculated one from the Open Quantum Materials Database", "slab": {"atoms": 168, "thickness_A": 17.3, "surface_cell": {"a": 5.81, "b": 24.65, "gamma": 90.0}}}, "values": {"mean_surface_energy_J_per_m2": null, "ionisation_energy_eV": null, "electron_affinity_eV": null}, "ground_state": {"method": "r²SCAN+U", "program": "dft", "energy_above_hull_meV_per_atom": 8, "magnetic_order": "antiferromagnetic"}, "notes_on_the_results": {"notes": ["Those differ slightly, which adds to the error of any difference between the runs, and can by itself fail a check.", "As cut, the slab has an electric field inside, from a polar cut or from charge that passes between its sides, and it wasn't relaxed. Another termination of this face needn't have one. Such a field tilts a slab's levels, and makes its energy depend on its thickness. So its figures are unreliable, and none is given as a value.", "The remaining notes are on the crystal's structure and ground state.", "Another structure of this formula, a measured one (COD 1008477) in space group I4/mmm, lies 8 meV per atom below the crystal."], "on_the_method": {"known_error": "None applies, since it gives no value."}}, "run_times": {"this_property": ["The learned potential PET-OMat, first guess at the structure, which DFT may not use (56 atoms): 17 s on 4 vCPUs (AMD EPYC).", "The learned potential PET-OMat, screening and relaxations of candidate slabs, 7 runs: from 9 s (at most 96 atoms) to 15 min (at most 200 atoms, 11 faces) on 16 vCPUs (AMD EPYC), summing to 26 min.", "r²SCAN+U single point, 3 runs (168 atoms, spin-polarised, cell with vacuum): from 42 min to 72 min (both of those: 8 k-points) on 32 vCPUs, summing to 3.0 h.", "r²SCAN+U single point, 21 runs (spin-polarised): from 52 s (56 atoms, 24 k-points) to 18 min (112 atoms, 8 k-points, cell with vacuum) on 16 vCPUs (Intel Xeon), summing to 2.4 h.", "r²SCAN+U single point, 10 runs (spin-polarised, cell with vacuum): from 7.9 min (112 atoms, 40 k-points) to 69 min (168 atoms, 40 k-points) on 32 vCPUs, summing to 6.2 h.", "r²SCAN+U relaxation in a fixed cell, 12 runs (spin-polarised): from 1.8 min (56 atoms, 16 k-points, 6 steps) to 95 min (168 atoms, 8 k-points, cell with vacuum, 21 steps) on 16 vCPUs, summing to 4.6 h.", "r²SCAN+U relaxation in a fixed cell, 4 runs (spin-polarised): from 8.9 min (56 atoms, 320 k-points, 7 steps) to 65 min (168 atoms, 21 k-points, cell with vacuum, 9 steps) on 32 vCPUs, summing to 2.4 h.", "r²SCAN+U single point with band energies, 3 runs (spin-polarised): from 28 s (56 atoms, 8 k-points, bands at 1 k-point) to 31 min (168 atoms, 10 k-points, bands at 22 k-points, cell with vacuum) on 16 vCPUs (Intel Xeon), summing to 46 min.", "r²SCAN+U single point with band energies (168 atoms, 40 k-points, bands at 22 k-points, spin-polarised, cell with vacuum): 43 min on 32 vCPUs (Intel Xeon).", "HSE06 single point with band energies (56 atoms, 8 k-points, bands at 2 k-points, spin-polarised): 3.5 min on 32 vCPUs (Intel Xeon).", "HSE06 single point (56 atoms, 6 k-points, spin-polarised, cell with vacuum): 77 min on 16 vCPUs (Intel Xeon).", "HSE06 single point, 2 runs (112 atoms, spin-polarised, cell with vacuum): 4.3 h (6 k-points) and 7.8 h (8 k-points) on 32 vCPUs.", "HSE06 single point, with its SCF unconverged (112 atoms, 8 k-points, spin-polarised, cell with vacuum): 33 min on 32 vCPUs (AMD EPYC).", "r²SCAN+U single point, with its SCF unconverged (168 atoms, 8 k-points, spin-polarised, cell with vacuum): 93 min on 32 vCPUs (Intel Xeon).", "r²SCAN+U single point, out of memory, 2 runs (168 atoms, spin-polarised, cell with vacuum): 10 s (8 k-points) and 72 s (40 k-points) on 32 vCPUs.", "Together these used 1005 vCPU-hours.", "These runs were for 7 cuts of its faces together."]}}